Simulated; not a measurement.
{"formula": "RbTl2CuCl5", "space_group": "I422", "property": "relaxed structure and formation energy", "method": {"name": "r²SCAN+U+rVV10 (U = 3 eV on Cu)", "program": "our DFT code", "known_error": "On oxides, oxysalts and halides of mono- and divalent Cu in our tests, each left out of the fit of its elements' energies, it missed measured formation enthalpies by 0.02 eV per atom on average. Its competing phases and elements may have used any of our builds. Put on one zero, their energies agreed within 0.13 meV per atom in nine of ten, but about one magnetic run in fifty ended in another state."}, "notes": ["A learned potential took the relaxation's first steps, and DFT finished it. No distortion of lower symmetry was looked for, except any that an order of spins or orbitals brings, so the crystal may be unstable against one.", "The values with spin–orbit coupling rest on a further run, with no atom moved and the spins started along c. All the others leave it out. In our tests on six compounds, our DFT code and VASP differed by 0.01 eV per atom on average in the coupling's effect on the formation energy.", "The hull is built from a list of measured and predicted phases of these elements, in the same method. Most of those were relaxed by a learned potential and then loosely by DFT, which in a few left the potential's cell as it was.", "The energies of the metals with a U, and of O₂, F₂ and Cl₂, each have a shift that is fitted to measured formation enthalpies.", "A label such as Rb1 counts that element's sites, in the structure's order.", "The formation energy is relative to bcc Rb, hcp Tl, Cu's fitted energy and Cl₂'s fitted energy.", "Our list of phases has no other structure of this formula, so none was compared.", "Its gap is called direct or indirect in the zone of the magnetic cell, which is twice as large as the crystal's primitive cell and folds its bands.", "In our tests on five chlorides and bromides, the gap in r²SCAN with a U was up to 1.5 eV too narrow.", "r²SCAN+U+rVV10 can choose the wrong magnetic order, or give one to a crystal that really has none.", "Where Cu is beyond divalent, the gap and the moments can be false: r²SCAN with a U gave both to LaCuO₃, whose films are paramagnetic metals (Wang et al., arXiv:2504.07369, 2025).", "With a U, an order of the d orbitals can distort a crystal far more than it really does."], "caution": "Some of these results are doubtful; see the notes after them.", "values": {"formation_energy_eV_per_atom": -1.266, "energy_above_hull_meV_per_atom": 18, "band_gap_eV": 0.35, "gap_is_direct": false, "least_direct_gap_eV": 0.38, "density_g_per_cm3": 4.93, "volume_Å3_per_atom": 27.53, "magnetic_order": "antiferromagnetic", "kind_of_order_is_decided_in_this_method": true, "net_moment_μB_per_formula_unit": 0.0, "formation_energy_with_spin_orbit_eV_per_atom": -1.227, "band_gap_with_spin_orbit_eV": 0.33, "dimensions_of_bonding": 3, "is_polar": false, "nearest_neighbours_Å": {"Cu–Cl": 2.25, "Tl–Cl": 3.11, "Rb–Cl": 3.32}, "neighbours": {"Rb1": "10 Cl (2 at 3.36 and 8 at 3.64 Å)", "Rb2": "10 Cl (8 at 3.32 and 2 at 3.87 Å)", "Tl": "8 Cl at 3.11 to 3.47 Å", "Cu": "4 Cl at 2.25 Å [CuCl₄ tetrahedron, angles 100 to 122°]", "Cl1": "4 Tl at 3.11 Å and 2 Rb at 3.36 and 3.87 Å", "Cl2": "1 Cu at 2.25 Å, 3 Tl (1 at 3.12, 1 at 3.26 and 1 at 3.47 Å) and 2 Rb at 3.32 and 3.64 Å"}, "shortest_distances_of_other_pairs_Å": {"Tl–Tl": 3.81}, "lowest_mixture_of_other_formulas": [{"formula": "RbCuCl3", "space_group": "I4/mcm", "share_of_atoms": 0.556, "formation_energy_eV_per_atom": -1.385, "structure_is_from": "the Materials Project"}, {"formula": "TlCl", "space_group": "Pm-3m", "share_of_atoms": 0.444, "formation_energy_eV_per_atom": -1.158, "structure_is_from": "the Materials Project"}], "energy_above_that_mixture_meV_per_atom": 18}, "structure": {"cell": {"a": 8.278, "c": 14.461}, "sites": [["Rb", "2a", 0, 0, 0], ["Rb", "2b", 0, 0, 0.5], ["Tl", "8j", 0.1627, 0.6627, 0.25], ["Cu", "4c", 0, 0.5, 0], ["Cl", "4e", 0, 0, 0.2325], ["Cl", "16k", 0.1307, 0.3374, 0.4006]], "relaxed_in": "r²SCAN+U+rVV10 (U = 3 eV on Cu)", "before_relaxation": {"source": "a calculated one from the Alexandria database", "space_group": "I4/mcm", "cell": {"a": 8.565, "c": 14.561}, "sites": [["Rb", "4a", 0, 0, 0.25], ["Tl", "8h", 0.1707, 0.6707, 0], ["Cu", "4b", 0, 0.5, 0.25], ["Cl", "4c", 0, 0, 0], ["Cl", "16l", 0.1433, 0.6433, 0.3507]]}}, "notes_on_the_results": {"notes": ["The crystal's relaxation began in space group I4/mcm with 18 atoms in the primitive cell, and didn't keep that symmetry.", "Through its 8 Cl, Tl shares faces with 5 Tl, edges with 2 Cu, and corners with 2 Tl and 2 Cu. Through its 4 Cl, Cu shares edges with 4 Tl, and corners with 4 Tl. That count leaves out Rb.", "Occupations of the d shells' natural orbitals, out of 1 for each spin, with U = 3 eV on Cu: Cu, majority 1.00 × 2, 0.99 × 3 and minority 1.00 × 2, 0.99 × 2, 0.48.", "The electrons with a U may settle in several states, and this is the lowest that a search found in this cell. The orbitals with a U have less symmetry than the starting structure, and the atoms were free to follow.", "Spin–orbit coupling changes the gap by at most a third, and on average narrows the direct gaps by under a third of the least one, so the bands are taken not to be inverted by it. Its band edges weren't searched for again with spin–orbit coupling, so its gap with that may be too wide."]}, "run_times": {"relaxation_and_ground_state": ["The learned potential PET-MAD, first guess at the structure, which DFT may not use (18 atoms): 14 s on 4 vCPUs (AMD EPYC).", "Our DFT code, r²SCAN+U+rVV10 single point (18 atoms, 3×3×3 k-mesh, spin-polarised): 1.8 min on 4 vCPUs (Intel Xeon).", "Our DFT code, r²SCAN+U+rVV10 search for the lowest filling of the orbitals, 3 runs (spin-polarised, light settings): from 79 s to 19 min (both of those: 18 atoms, 9 k-points) on 4 vCPUs (Intel Xeon), summing to 22 min.", "Our DFT code, r²SCAN+U+rVV10 single point, 9 runs (18 atoms): from 13 s (16 k-points, spin-polarised) to 51 s (3×3×3 k-mesh, spin-polarised) on 4 vCPUs (Intel Xeon), summing to 5.1 min.", "Our DFT code, r²SCAN+U+rVV10 single point, 9 runs (spin-polarised): from 12 s (36 atoms, 8 k-points, light settings) to 68 s (36 atoms, 32 k-points, light settings) on 16 vCPUs (Intel Xeon), summing to 4.1 min.", "Our DFT code, r²SCAN+U+rVV10 relaxation, 5 runs (spin-polarised): from 15 s (18 atoms, 36 k-points, 2 steps) to 3.0 min (36 atoms, 64 k-points, 5 steps) on 16 vCPUs (Intel Xeon), summing to 5.9 min.", "Our DFT code, r²SCAN+U+rVV10 single point with band energies, 4 runs (36 atoms, spin-polarised): from 65 s (16 k-points, bands at 15 k-points) to 3.0 min (64 k-points, bands at 32 k-points) on 16 vCPUs (Intel Xeon), summing to 8.9 min.", "Our DFT code, r²SCAN+U+rVV10+SOC single point with band energies (36 atoms, 16 k-points, bands at 15 k-points): 64 s on 16 vCPUs (AMD EPYC).", "Together these used 7.3 vCPU-hours."]}}